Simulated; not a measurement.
{"formula": "C17H9Cl2NO3Pb", "space_group": "P-1", "property": "surface energy and band edges", "of": {"face": "(1 1 -1)", "termination": "H (out of C2HCl), with C at 0.52 Å, 2 H at 0.65 Å, 2 C at 0.87 Å, 2 C at 1.55 Å, OH at 1.78 Å, C2Cl (out of C2HCl) at 1.94 Å and Cl at 2.32 Å beneath it as cut"}, "method": {"name": "r²SCAN+rVV10 on a slab, with HSE06 for the band edges that are marked so", "program": "dft", "known_error": "In our tests on ten faces, ionisation energies were on average 0.4 eV off in HSE06 and 0.8 in r²SCAN, and up to 1.1 and 1.7 too low (MgO), and seven faces' affinities 0.3 and 0.4 eV off on average, and up to 0.9 and 1.2; the surface energy is untested."}, "notes": ["Layers, chains or molecules can stay where the learned potential left them, with forces under the limit, so the outer atoms' moves are unsure.", "The cut isn't flat, but goes round some atoms.", "The cut breaks 1.4 Pb–Cl (2.92 Å) bonds per nm², besides 1.4 H–Cl (2.73 Å) contacts, for the two new faces together.", "The slab is bare and stoichiometric. A learned potential (PET-OMat) chose its cut and starting positions, from which r²SCAN+rVV10 relaxed it, with its middle held. A reconstruction may have been missed."], "caution": "Some of these results are doubtful; see the notes after them.", "values": {"surface_energy_J_per_m2": 0.16, "ionisation_energy_eV": 6.01, "electron_affinity_eV": 4.27, "ionisation_energy_hse06_eV": 6.29, "electron_affinity_hse06_eV": 4.02, "gap_at_face_eV": 1.74, "tensile_surface_stress_averaged_over_directions_N_per_m": 0.0, "outer_atoms_move_out_from_slab_middle_A": {"H": 0.28}}, "structure": {"cell": {"a": 7.074, "b": 10.049, "c": 11.216, "alpha": 102.84, "beta": 102.18, "gamma": 99.56}, "sites": [["N", "2i", 0.2392, 0.3054, 0.1707], ["H", "2i", 0.036, 0.9217, 0.6254], ["H", "2i", 0.1442, 0.7814, 0.2194], ["H", "2i", 0.1736, 0.5789, 0.0543], ["H", "2i", 0.203, 0.3301, -0.009], ["H", "2i", 0.2575, 0.6203, 0.7247], ["H", "2i", 0.3249, 0.4749, 0.8657], ["H", "2i", 0.302, 0.9764, 0.6584], ["H", "2i", 0.3562, 0.1459, 0.5562], ["H", "2i", 0.3699, 0.2336, 0.7869], ["Pb", "2i", 0.3143, 0.0647, 0.1029], ["C", "2i", 0.1684, 0.7193, 0.2864], ["C", "2i", 0.1732, 0.7682, 0.4102], ["C", "2i", 0.1691, 0.8992, 0.5988], ["C", "2i", 0.188, 0.5181, 0.123], ["C", "2i", 0.1909, 0.5797, 0.2482], ["C", "2i", 0.2088, 0.3816, 0.088], ["C", "2i", 0.1998, 0.6875, 0.4985], ["C", "2i", 0.2208, 0.4981, 0.3371], ["C", "2i", 0.2282, 0.5526, 0.4677], ["C", "2i", 0.2482, 0.362, 0.2922], ["C", "2i", 0.2646, 0.4681, 0.556], ["C", "2i", 0.2762, 0.5165, 0.6854], ["C", "2i", 0.2957, 0.3322, 0.5118], ["C", "2i", 0.2973, 0.2769, 0.3806], ["C", "2i", 0.3137, 0.4323, 0.7661], ["C", "2i", 0.3321, 0.2485, 0.5951], ["C", "2i", 0.3399, 0.2971, 0.7216], ["O", "2i", 0.1518, 0.8954, 0.4688], ["O", "2i", 0.191, 0.7631, 0.6115], ["O", "2i", 0.3422, 0.1629, 0.3445], ["Cl", "2i", 0.0777, 0.0515, 0.8713], ["Cl", "2i", 0.3844, 0.7798, 0.9749]], "relaxed_in": "r²SCAN+rVV10", "starting_structure": "a measured one from the Crystallography Open Database", "slab": {"atoms": 198, "thickness_A": 15.7, "surface_cell": {"a": 11.93, "b": 13.21, "gamma": 63.6}}}, "ground_state": {"method": "r²SCAN+rVV10", "program": "dft", "energy_above_hull_meV_per_atom": 242, "magnetic_order": "none"}, "notes_on_the_results": {"notes": ["The values leave out spin–orbit coupling, which takes the crystal's gap from 1.74 to 1.74 eV, and can move both band edges.", "Another cut of this face, which the learned potential puts about as low or lower, wasn't calculated to the end or failed a check.", "The remaining notes are on the crystal's structure and ground state.", "Its volume ends 5% smaller than in the measured structure from which it began. The calculation leaves out thermal and zero-point expansion.", "Spin–orbit coupling narrows the gap in r²SCAN+rVV10 little, if at all. In our tests on such compounds of Pb, Bi or Po, that gap was typically 20 to 30% narrower than HSE06's, which may itself be too wide."]}, "run_times": {"this_property": ["The learned potential PET-OMat, first guess at the structure, which DFT may not use (66 atoms): 60 s on 4 vCPUs (AMD EPYC).", "The learned potential PET-OMat, screening and relaxations of candidate slabs, 6 runs: from 10 s (at most 128 atoms) to 24 min (at most 200 atoms, 11 faces) on 16 vCPUs (AMD EPYC), summing to 46 min.", "r²SCAN+rVV10 relaxation in a fixed cell, 10 runs (4 k-points, cell with vacuum): from 86 s (132 atoms, 9 steps) to 5.2 min (198 atoms, 22 steps) on 16 vCPUs (AMD EPYC), summing to 26 min.", "r²SCAN+rVV10 single point, 17 runs: from 14 s (66 atoms, 16 k-points) to 61 s (198 atoms, 4 k-points, cell with vacuum) on 16 vCPUs (AMD EPYC), summing to 9.8 min.", "r²SCAN+rVV10 single point with band energies, 7 runs: from 11 s (66 atoms, 12 k-points, bands at 1 k-point) to 2.0 min (198 atoms, 4 k-points, bands at 14 k-points, cell with vacuum) on 16 vCPUs (AMD EPYC), summing to 9.3 min.", "HSE06 single point with band energies (66 atoms, 12 k-points, bands at 2 k-points): 32 s on 32 vCPUs (AMD EPYC).", "HSE06 single point, 4 runs (132 atoms, cell with vacuum): from 2.2 min (2 k-points) to 3.1 min (4 k-points) on 16 vCPUs (AMD EPYC), summing to 11 min.", "Together these used 28 vCPU-hours.", "These runs were for 5 cuts of its faces together."]}}